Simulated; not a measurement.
{"formula": "Ti7Zn", "space_group": "I4/mmm", "property": "orbital make-up of the electronic states", "method": {"name": "r²SCAN, with Löwdin's projections of the states", "program": "our DFT code", "known_error": "In our tests on 61 crystals, our DFT code and VASP agreed within 0.05 eV on a centre and 1 point on a share nine times in ten, but another choice of orbitals often changes a share by 10 to 60% of itself, and typically moves a centre by 0.1 eV, or by 0.3 for an early metal's d and 0.7 for a metal's p."}, "notes": ["Our DFT code projects the states on free atoms' orbitals, made orthogonal by Löwdin's method, and our own script averages over energy, so counts and shares are approximate.", "A shell's centre is the mean energy of the middle 80% of its filled states, over all its element's atoms, and its marks are the means around their 10% and 90% points. Its count includes its share of the bonds, so a formally empty shell has one too.", "In our tests against measurement (in arXiv:1505.05245 and arXiv:2007.11150), r²SCAN put the d states of Zn and Cd 1.6 to 3.2 eV too high.", "Energies are from the Fermi level, and states are counted down to −17 eV. A shell may have gaps between its marks, so its centre is a mean and needn't be a level. Weight in a distant band can pull a mark far out, and the centre too.", "Densities of states are of both spins, and are converged to about 5%, except beside narrow peaks and in dips. Those at the Fermi level are averaged over about 0.1 eV, so beside a steep edge they take in its tail.", "The rest of the states lies in shells that aren't named, such as most elements' outer s, or in no orbital, as between the atoms. Most metals' empty p shells aren't projected on, so their neighbours' counts and shares take in part of that weight.", "The remaining notes are on the crystal's structure and ground state.", "r²SCAN can give a metal moments that are too large, or that the real one lacks, and can choose the wrong order."], "caution": "The crystal's structure or ground state is in some doubt; see the notes after the results.", "structure": {"cell": {"a": 4.064, "c": 16.296}, "sites": [["Ti", "2a", 0, 0, 0], ["Ti", "4e", 0, 0, 0.2485], ["Ti", "8g", 0, 0.5, 0.1243], ["Zn", "2b", 0, 0, 0.5]], "relaxed_in": "r²SCAN", "starting_structure": "a calculated one from the Alexandria database"}, "values": {"filled_shells": {"Ti 3d": {"electrons_per_atom": 3.0, "centre_eV": -1.17, "lower_mark_eV": -2.6, "upper_mark_eV": -0.3}, "Zn 3d": {"electrons_per_atom": 9.9, "centre_eV": -6.96, "lower_mark_eV": -7.0, "upper_mark_eV": -6.9}}, "states_at_the_fermi_level_per_eV_per_atom": 1.12, "mean_states_per_eV_per_atom_in_ranges_from_the_fermi_level": {"−1.5 to 0 eV": 1.36, "−0.3 to 0 eV": 1.22, "0 to 0.3 eV": 0.91, "0 to 1.5 eV": 1.28}, "shares_at_the_fermi_level_percent": {"Ti 3d": 84, "the rest": 16}, "states_at_the_fermi_level_per_eV_per_atom_of_its_element": {"Ti 3d": 1.07, "Zn 3d": 0.014}}, "ground_state": {"method": "r²SCAN", "program": "our DFT code", "energy_above_hull_meV_per_atom": 44, "magnetic_order": "antiferromagnetic"}, "notes_on_the_results": {"notes": ["Within 1.5 eV of the Fermi level the density of states, per eV and atom and averaged over about 0.1 eV, is highest (1.66) at +0.65 eV. Within 1.5 eV of the Fermi level it is lowest (0.86) at +0.20 eV.", "The remaining notes are on the crystal's structure and ground state.", "In its magnetic order, a distortion strains the crystal by up to 0.2%, which is averaged out in the structure that is given."]}, "run_times": {"this_property": ["Our DFT code, r²SCAN single point with density of states (16 atoms, 405 k-points, 2,601-point k-mesh for the density of states, spin-polarised): 3.1 min on 16 vCPUs (AMD EPYC)."]}}